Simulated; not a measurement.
{"formula": "Y3Bi2As", "space_group": "I4/mmm", "property": "orbital make-up of the electronic states", "method": {"name": "r²SCAN+rVV10, with Löwdin's projections of the states", "program": "our DFT code", "known_error": "In our tests on 61 crystals, our DFT code and VASP agreed within 0.05 eV on a centre and 1 point on a share nine times in ten, but another choice of orbitals often changes a share by 10 to 60% of itself, and typically moves a centre by 0.1 eV, or by 0.3 for an early metal's d and 0.7 for a metal's p."}, "notes": ["Our DFT code projects the states on free atoms' orbitals, made orthogonal by Löwdin's method, and our own script averages over energy, so counts and shares are approximate.", "A shell's centre is the mean energy of the middle 80% of its filled states, over all its element's atoms, and its marks are the means around their 10% and 90% points. Its count includes its share of the bonds, so a formally empty shell has one too.", "Energies are from the Fermi level, and states are counted down to −17 eV. A shell may have gaps between its marks, so its centre is a mean and needn't be a level. Weight in a distant band can pull a mark far out, and the centre too.", "Densities of states are of both spins, and are converged to about 5%, except beside narrow peaks and in dips. Those at the Fermi level are averaged over about 0.1 eV, so beside a steep edge they take in its tail.", "The rest of the states lies in shells that aren't named, such as most elements' outer s, or in no orbital, as between the atoms. Most metals' empty p shells aren't projected on, so their neighbours' counts and shares take in part of that weight.", "The d shell of Y is wide enough to take in part of the neighbours' states, so its weight in the filled states and at the Fermi level can be too high.", "These states are calculated without spin–orbit coupling, which would split Bi 6p."], "values": {"filled_shells": {"Y 4d": {"electrons_per_atom": 1.9, "centre_eV": null, "lower_mark_eV": null, "upper_mark_eV": -1.1}, "Bi 6s": {"electrons_per_atom": 1.6, "centre_eV": -10.8, "lower_mark_eV": -11.2, "upper_mark_eV": -10.1}, "Bi 6p": {"electrons_per_atom": 3.8, "centre_eV": -2.24, "lower_mark_eV": -3.7, "upper_mark_eV": -1.1}, "As 4s": {"electrons_per_atom": 1.6, "centre_eV": -10.51, "lower_mark_eV": -10.8, "upper_mark_eV": -10.2}, "As 4p": {"electrons_per_atom": 4.0, "centre_eV": -2.5, "lower_mark_eV": -3.7, "upper_mark_eV": -1.5}}, "states_at_the_fermi_level_per_eV_per_atom": 0.12, "mean_states_per_eV_per_atom_in_ranges_from_the_fermi_level": {"−1.5 to 0 eV": 0.37, "−0.3 to 0 eV": 0.11, "0 to 0.3 eV": 0.11, "0 to 1.5 eV": 0.28}, "shares_at_the_fermi_level_percent": {"Y 4d": 62, "Bi 6p": 29, "As 4p": 7, "the rest": 3}, "states_at_the_fermi_level_per_eV_per_atom_of_its_element": {"Y 4d": 0.14, "Bi 6s": 0.001, "Bi 6p": 0.1, "As 4s": 0.0, "As 4p": 0.047}}, "structure": {"cell": {"a": 4.345, "c": 18.38}, "sites": [["Y", "2a", 0, 0, 0], ["Y", "4e", 0, 0, 0.3434], ["Bi", "4e", 0, 0, 0.1689], ["As", "2b", 0, 0, 0.5]], "relaxed_in": "r²SCAN+rVV10", "starting_structure": "a calculated one from the Alexandria database"}, "ground_state": {"method": "r²SCAN+rVV10", "program": "our DFT code", "energy_above_hull_meV_per_atom": 51, "magnetic_order": "none"}, "notes_on_the_results": {"notes": ["Part of Y 4d lies far down, among the s bands, which pull its lower mark down to −8.3 eV, and can pull its centre too, which comes out at −2.53 eV, so neither is given as a value.", "Within 1.5 eV of the Fermi level the density of states, per eV and atom and averaged over about 0.1 eV, is highest (1.03) at the lower end of that range. Within 1.5 eV of the Fermi level it is lowest (0.10) at +0.05 eV."]}, "run_times": {"this_property": ["Our DFT code, r²SCAN+rVV10 single point with density of states (6 atoms, 9×9×9 k-mesh, 16×16×16 k-mesh for the density of states): 25 s on 16 vCPUs (Intel Xeon)."]}}